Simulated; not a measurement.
{"material": "amorphous SiO₂/largely crystalline HfO₂ with an oxide layer of 50% La and 50% Lu", "family": "dipole layers between amorphous silica and largely crystalline hafnia", "design": {"dopant": "La", "codopant": "Lu", "share": 50}, "added_cations_1e14_per_cm2": {"La": 3.63, "Lu": 3.63}, "method": "Learned potentials made this structure. NEP89 quenched the two films, and PET-MAD relaxed them, and then, with every mass set to 25 u, melted the middle of the stack at 5000 K, held it at 3200 K for 4.5 ps, cooled it to 1400 K in 9 ps and then to 100 K, and relaxed it. r²SCAN at 500 eV (PAW, Γ point, dipole correction) then relaxed it for up to 12 steps, towards 0.12 eV/Å. Atoms tagged 0 stayed where the potentials put them, and those tagged 2 moved as one body. The undoped stacks' and crystalline oxides' values were calculated beforehand in the DFT code, with the same PAW files. A threshold shift is the vacuum step of a blank, which is the same stack with a layer of HfO₂, less this stack's.", "check_against_measurements": "This method missed its check: for six elements, differences between mean shifts were 0.32 V off, where 0.25 was allowed and predicting no change gives 0.44. That supports a large change's direction, and not its size. The other quantities are unchecked. No measured shift was compared for Lu.", "limits": "There is no silicon channel, gate metal or fixed charge, and the layer was put at the interface by hand. The potentials have no explicit long-range electrostatics. PET-MAD's energies favour large dipoles more than r²SCAN's do, so it probably exaggerates differences between layers. The slab's free faces can set its gap. The melt's height is fixed by an assumed volume for each oxide, which the added thickness mostly repeats.", "note": "This is one small glass. Its step scatters from glass to glass by 0.6 to 1.2 V, depending on the layer, so only the mean of many is a prediction. A state's shares are as the DFT code divides it among the atoms, and another division would give other shares.", "zero_of_the_shifts": "The blank only adds HfO₂ to HfO₂, which should shift nothing, yet its vacuum step lies 0.26 ± 0.05 V from that of the stack with no layer, for an unknown cause. So the zero of these shifts is unsure by about that much, and those from the blank were mostly more negative than the measured ones.", "threshold_shift_of_all_cells_V": {"mean": -0.413, "standard_error": 0.068, "cells": 128, "mean_from_the_stack_with_no_layer": -0.148}, "r2SCAN": {"vacuum_step_hafnia_less_silica_eV": -0.574, "slab_gap_eV": 3.498, "highest_filled_state_shares": {"O": 0.93, "Si": 0.0, "Hf": 0.04, "La": 0.0, "Lu": 0.03}, "lowest_empty_state_shares": {"O": 0.42, "Si": 0.08, "Hf": 0.02, "La": 0.27, "Lu": 0.22}, "threshold_shift_V": -0.481, "largest_force_left_eV_per_angstrom": 0.277, "dopants": {"La": {"effective_coordination_number": 4.83, "oxygen_bond_angstrom": 2.399, "share_of_its_oxygens_on_Si": 0.45, "share_of_its_oxygens_on_Hf": 0.59}, "Lu": {"effective_coordination_number": 4.82, "oxygen_bond_angstrom": 2.189, "share_of_its_oxygens_on_Si": 0.5, "share_of_its_oxygens_on_Hf": 0.56}}, "Si_O_Si_bridges": 40, "oxygens_on_one_Si": 16, "O_O_bonds": 0}, "structure_from_the_learned_potentials": {"cell_angstrom": [10.5, 10.5, 29.0], "elements": "O Si O O O Si Si Si Si O O Si O O Si O O Si O O O Si O O O O O Si Si Si O O O O O Si O Si O Si O O O Si Si O O O Si Si O O Si O Si O O O O O O Si O O Si O O O O O O Si Hf O O Hf O Hf O Hf O O Hf O Hf O O O O O Hf Hf Hf O O Hf O O O Hf O Hf O Hf O O O O Hf Hf Hf Hf O Hf O O O Hf O O O O O Hf O Hf O O O O Hf O O O O Hf O O O O O Hf O O La O O La La O O O O O Lu O Lu O Lu O O La O Lu", "tags": "00010110100001111010110111100011010001011100000110011110100001100101011122221121112222111111222122112222111122111222211221212211111221112122221111111111111111111111", "positions_angstrom": [[9.705, 2.914, 5.154], [5.353, 4.503, 6.564], [2.316, 9.972, 5.678], [6.251, 3.872, 10.536], [0.91, 6.389, 7.494], [7.686, 9.308, 13.24], [5.397, 9.16, 15.102], [0.956, 6.766, 5.895], [3.192, 9.23, 12.844], [6.154, 0.969, 7.76], [7.594, 1.298, 5.592], [10.492, 2.656, 8.304], [0.578, 3.699, 7.208], [7.895, 8.795, 9.853], [5.356, 3.868, 11.902], [1.469, 7.282, 9.861], [2.252, 10.301, 10.063], [9.18, 1.547, 5.93], [5.601, 9.969, 9.719], [6.654, 5.392, 6.185], [2.203, 2.386, 11.063], [3.081, 1.022, 10.836], [1.204, 1.643, 8.682], [1.574, 10.485, 15.681], [6.962, 10.082, 11.982], [3.564, 0.192, 12.14], [9.051, 8.537, 12.746], [7.882, 5.614, 7.19], [3.874, 9.891, 6.215], [2.011, 6.292, 8.68], [9.157, 6.716, 10.415], [3.651, 7.8, 12.259], [5.508, 2.968, 6.047], [1.342, 4.748, 11.952], [10.183, 0.298, 5.58], [0.75, 9.684, 6.144], [4.953, 0.424, 5.512], [7.894, 7.207, 9.508], [9.308, 1.839, 7.529], [2.306, 4.034, 10.877], [10.254, 0.021, 10.134], [3.818, 4.359, 11.453], [0.666, 5.363, 5.072], [6.073, 1.426, 6.194], [3.725, 6.947, 6.377], [9.153, 5.271, 6.346], [5.13, 4.514, 8.185], [2.159, 4.759, 9.391], [9.3, 1.412, 10.601], [10.303, 4.247, 5.887], [4.221, 5.457, 5.92], [9.823, 2.79, 9.81], [1.035, 0.118, 9.063], [2.409, 2.082, 16.995], [6.322, 4.828, 9.275], [3.804, 10.355, 7.779], [9.298, 1.58, 12.169], [2.442, 7.147, 5.441], [4.506, 8.368, 6.14], [0.769, 9.697, 7.777], [0.193, 8.203, 5.678], [7.057, 10.076, 10.37], [7.85, 0.948, 10.011], [7.91, 7.113, 7.841], [4.909, 0.551, 8.729], [1.513, 9.121, 12.748], [7.689, 4.542, 8.412], [4.195, 1.567, 9.758], [3.37, 6.848, 7.974], [3.932, 9.254, 14.329], [6.511, 6.366, 9.83], [1.245, 1.016, 16.849], [0.928, 6.515, 23.49], [0.919, 2.512, 21.922], [0.927, 5.038, 22.106], [4.426, 1.261, 23.502], [9.692, 9.89, 20.176], [2.528, 8.621, 18.413], [2.677, 5.364, 23.922], [0.976, 0.702, 20.179], [2.686, 1.681, 19.92], [5.52, 2.418, 12.514], [6.175, 3.924, 22.396], [6.178, 0.112, 23.928], [0.924, 1.258, 23.502], [7.924, 10.291, 22.108], [2.922, 7.09, 19.636], [2.535, 9.671, 20.326], [9.172, 4.789, 19.54], [9.687, 8.543, 16.199], [4.62, 6.285, 16.879], [4.512, 0.512, 19.923], [7.926, 6.514, 23.492], [4.422, 7.761, 21.914], [0.926, 10.293, 22.1], [9.765, 3.317, 17.992], [2.674, 2.554, 23.876], [7.921, 2.514, 21.916], [6.636, 5.26, 16.883], [9.492, 8.975, 18.225], [6.178, 7.804, 23.87], [7.925, 1.262, 23.5], [4.427, 10.289, 22.113], [2.676, 3.922, 22.4], [9.997, 1.992, 19.68], [4.24, 9.762, 18.313], [1.05, 10.47, 18.191], [4.043, 4.866, 18.205], [6.175, 9.176, 22.398], [9.675, 9.178, 22.386], [6.668, 4.791, 14.772], [3.052, 3.139, 18.539], [8.177, 6.192, 14.543], [4.426, 6.508, 23.497], [2.669, 7.807, 23.867], [9.668, 2.558, 23.878], [7.921, 7.764, 21.907], [9.692, 6.549, 15.695], [2.841, 4.396, 20.353], [9.677, 5.369, 23.92], [4.425, 5.038, 22.107], [0.474, 6.191, 14.266], [9.676, 7.809, 23.857], [4.386, 5.778, 20.072], [4.422, 2.51, 21.917], [2.674, 9.175, 22.392], [7.842, 10.367, 18.222], [9.43, 5.021, 16.913], [8.181, 7.503, 18.49], [5.929, 9.384, 20.303], [7.423, 5.542, 18.732], [9.677, 0.114, 23.918], [6.176, 5.362, 23.92], [1.128, 3.96, 18.392], [5.675, 5.076, 12.927], [8.076, 1.118, 19.868], [2.671, 0.112, 23.921], [6.241, 1.399, 20.317], [7.925, 5.041, 22.105], [0.928, 7.763, 21.904], [6.173, 2.555, 23.871], [9.674, 3.926, 22.401], [7.859, 2.56, 18.336], [8.17, 0.032, 14.204], [3.164, 5.97, 13.35], [6.2, 4.774, 20.193], [5.53, 8.022, 16.272], [0.856, 5.854, 19.716], [9.519, 5.293, 12.534], [0.58, 7.842, 18.56], [10.297, 1.767, 16.702], [6.679, 2.854, 15.292], [6.47, 8.563, 13.984], [2.946, 7.366, 16.914], [0.155, 8.361, 11.045], [4.596, 5.372, 15.138], [6.221, 8.824, 18.305], [4.741, 1.985, 18.346], [7.367, 1.899, 13.385], [5.841, 0.01, 15.839], [5.611, 6.831, 18.753], [10.45, 10.036, 14.33], [8.074, 3.891, 13.371], [6.342, 1.682, 17.018]]}, "structure_after_r2SCAN": {"cell_angstrom": [10.5, 10.5, 29.0], "elements": "O Si O O O Si Si Si Si O O Si O O Si O O Si O O O Si O O O O O Si Si Si O O O O O Si O Si O Si O O O Si Si O O O Si Si O O Si O Si O O O O O O Si O O Si O O O O O O Si Hf O O Hf O Hf O Hf O O Hf O Hf O O O O O Hf Hf Hf O O Hf O O O Hf O Hf O Hf O O O O Hf Hf Hf Hf O Hf O O O Hf O O O O O Hf O Hf O O O O Hf O O O O Hf O O O O O Hf O O La O O La La O O O O O Lu O Lu O Lu O O La O Lu", "tags": "00010110100001111010110111100011010001011100000110011110100001100101011122221121112222111111222122112222111122111222211221212211111221112122221111111111111111111111", "positions_angstrom": [[9.705, 2.914, 5.154], [5.353, 4.503, 6.564], [2.316, 9.972, 5.678], [6.266, 3.841, 10.521], [0.91, 6.389, 7.494], [7.691, 9.356, 13.212], [5.359, 9.381, 14.898], [0.956, 6.766, 5.895], [3.156, 9.25, 12.718], [6.154, 0.969, 7.76], [7.594, 1.298, 5.592], [10.492, 2.656, 8.304], [0.578, 3.699, 7.208], [7.881, 8.781, 9.881], [5.289, 3.888, 11.832], [1.464, 7.263, 9.859], [2.3, 10.323, 10.018], [9.18, 1.547, 5.93], [5.605, 9.98, 9.718], [6.654, 5.392, 6.185], [2.187, 2.396, 11.029], [3.093, 1.061, 10.798], [1.204, 1.643, 8.682], [1.504, 10.85, 15.403], [6.94, 10.159, 11.977], [3.542, 0.242, 12.108], [9.056, 8.638, 12.684], [7.882, 5.614, 7.19], [3.874, 9.891, 6.215], [2.011, 6.292, 8.68], [9.113, 6.664, 10.425], [3.653, 7.869, 12.072], [5.508, 2.968, 6.047], [1.312, 4.736, 11.871], [10.183, 0.298, 5.58], [0.75, 9.684, 6.144], [4.953, 0.424, 5.512], [7.871, 7.194, 9.514], [9.308, 1.839, 7.529], [2.283, 4.037, 10.805], [10.278, 0.019, 10.133], [3.796, 4.406, 11.309], [0.666, 5.363, 5.072], [6.073, 1.426, 6.194], [3.725, 6.947, 6.377], [9.153, 5.271, 6.346], [5.13, 4.514, 8.185], [2.121, 4.738, 9.317], [9.32, 1.405, 10.601], [10.303, 4.247, 5.887], [4.221, 5.457, 5.92], [9.822, 2.793, 9.807], [1.053, 0.114, 9.062], [2.364, 2.414, 16.753], [6.318, 4.817, 9.273], [3.804, 10.355, 7.779], [9.376, 1.582, 12.167], [2.442, 7.147, 5.441], [4.506, 8.368, 6.14], [0.769, 9.697, 7.777], [0.193, 8.203, 5.678], [7.062, 10.09, 10.372], [7.883, 0.941, 9.995], [7.91, 7.113, 7.841], [4.909, 0.551, 8.729], [1.486, 9.129, 12.635], [7.689, 4.542, 8.412], [4.208, 1.603, 9.723], [3.37, 6.848, 7.974], [3.865, 9.242, 14.209], [6.485, 6.357, 9.816], [1.196, 1.348, 16.606], [0.869, 6.8, 23.27], [0.86, 2.798, 21.702], [0.869, 5.324, 21.886], [4.367, 1.546, 23.282], [9.622, 10.203, 19.938], [2.523, 8.934, 18.192], [2.618, 5.65, 23.702], [0.92, 0.976, 19.95], [2.595, 2.007, 19.702], [5.324, 2.443, 12.472], [6.116, 4.21, 22.176], [6.119, 0.398, 23.708], [0.865, 1.543, 23.282], [7.865, 10.577, 21.888], [2.937, 7.408, 19.401], [2.505, 9.988, 20.097], [9.149, 5.031, 19.43], [9.679, 8.722, 15.971], [4.627, 6.63, 16.706], [4.426, 0.836, 19.733], [7.867, 6.799, 23.272], [4.363, 8.047, 21.694], [0.867, 10.578, 21.88], [9.709, 3.601, 17.818], [2.616, 2.84, 23.656], [7.862, 2.8, 21.696], [6.608, 5.586, 16.686], [9.471, 9.248, 17.936], [6.119, 8.089, 23.65], [7.866, 1.548, 23.28], [4.368, 10.574, 21.893], [2.617, 4.208, 22.18], [9.954, 2.287, 19.463], [4.275, 10.103, 18.098], [1.02, 10.799, 17.938], [3.987, 5.187, 17.979], [6.116, 9.461, 22.178], [9.616, 9.464, 22.166], [6.589, 4.953, 14.66], [2.97, 3.467, 18.32], [8.164, 6.243, 14.293], [4.367, 6.794, 23.277], [2.61, 8.092, 23.647], [9.609, 2.844, 23.658], [7.862, 8.049, 21.687], [9.639, 6.758, 15.447], [2.773, 4.708, 20.132], [9.618, 5.655, 23.7], [4.366, 5.323, 21.887], [0.431, 6.205, 14.1], [9.617, 8.095, 23.637], [4.354, 6.047, 19.868], [4.363, 2.796, 21.697], [2.615, 9.46, 22.172], [7.778, 10.63, 17.974], [9.309, 5.379, 16.834], [8.199, 7.776, 18.332], [5.864, 9.666, 20.148], [7.43, 5.806, 18.536], [9.618, 0.4, 23.698], [6.117, 5.648, 23.7], [1.061, 4.29, 18.154], [5.608, 5.119, 12.817], [8.051, 1.38, 19.662], [2.612, 0.398, 23.701], [6.202, 1.655, 20.045], [7.866, 5.327, 21.885], [0.869, 8.049, 21.683], [6.114, 2.841, 23.651], [9.615, 4.212, 22.181], [7.801, 2.817, 18.113], [8.18, 0.068, 14.173], [3.095, 6.065, 13.21], [6.157, 5.022, 19.98], [5.534, 8.458, 16.228], [0.801, 6.176, 19.51], [9.46, 5.079, 12.475], [0.583, 8.203, 18.389], [10.254, 2.115, 16.481], [6.428, 3.077, 15.321], [6.447, 8.602, 13.9], [2.946, 7.689, 16.71], [0.092, 8.308, 11.042], [4.575, 5.709, 14.98], [6.242, 9.051, 18.254], [4.638, 2.303, 18.187], [6.996, 1.85, 13.603], [5.752, 0.426, 15.204], [5.635, 7.073, 18.591], [10.466, 10.48, 13.949], [7.915, 3.789, 13.378], [6.219, 1.807, 16.952]]}, "run_times": ["melt and quench of 2 cells with the learned potential PET-MAD, 64 runs (164 atoms): 2,017 to 5,329 s each on 4 vCPUs (AMD EPYC, Intel Xeon).", "r²SCAN relaxation, 128 runs (164 atoms): 129 to 757 s each on 16 vCPUs (AMD EPYC, Intel Xeon).", "HSE06 single point, 4 runs (164 atoms): 446 to 732 s each on 16 vCPUs (AMD EPYC, Intel Xeon)."]}